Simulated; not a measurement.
{"fragment": "Hf(NH)F2", "formula": "HfHNF2", "face": "HfN(100)", "about": "Part of a network of reactions for the thermal atomic layer deposition of HfN on itself. The slab was cut from the crystal at rev-vdW-DF2's lattice (a = 4.529 Å), and is 6.9 Å thick, with its lowest 50% of atoms held and Hf and N outermost. In rev-vdW-DF2 it had the lowest surface energy of 6 endings with the film's own formula, of 6 low-index faces that aren't polar, each in its smallest cell. In rev-vdW-DF2's tests of this slab with Cl, CO and an adatom, a finer k-mesh than the energies' moved an energy of adsorption by up to 0.02 eV (1.1%), a wider cell (where the site was the same) by 0.01 eV (0.6%), and more held layers by 0.07 eV (3.0%), where the percentages are of those energies' mean size. Its low work function can bring the program's warning of density in the vacuum, but 7.5 Å more vacuum moved the energies of NH₃, NH₂ and Br by at most 0.001 eV (0.1% of their binding). Vibrations are taken on a rigid slab, so by the reduced mass the stretch of a bond to one of its N, other than H's, can be a quarter or more too low.", "method": "Plane-wave PAW DFT. rev-vdW-DF2 made the structures and vibrations, from starts that learned potentials proposed, and r²SCAN+rVV10, optB88-vdW and RPBE are single points on those structures. optB88-vdW is close kin to rev-vdW-DF2, so their agreement shows little, and RPBE has no dispersion, so it binds large fragments too weakly. A star marks what is adsorbed. Each fragment is alone in its cell on a clean face, where a film that grows is crowded and rough. Energies are electronic, with no zero-point energy unless they say so. The slab is Hf40N40, with its lowest 40 atoms held, in a cell of 1.03 nm² by 25 Å, with a dipole correction. Its k-mesh is 2×2 shifted for structures and 3×3 for energies, which are extrapolated from a Gaussian smearing of 0.2 eV. Each energy had a search for lower electronic states. rev-vdW-DF2's also tested for a magnet, and the other methods have spin only where it found one. Free molecules and solids were relaxed in rev-vdW-DF2 too, in cells and meshes of their own, and each method has one cutoff for them and the slab. Atoms count as bonded within 1.22 times the sum of their covalent radii plus 0.1 Å, and hollows of different stacking aren't told apart. Wavenumbers are with the slab held still, so by the reduced mass the stretch of a bond to one of its atoms is too low, by up to about half where that atom is much the lighter.", "search": "The learned potential PET-MAD relaxed 112 starts, which were made by docking it at random sites. It then tried 64 changes to the lowest. Another learned potential relaxed 144 more starts. DFT relaxed 5 of the proposed structures.", "known_errors": ["Against 9 binding energies of H, O and small molecules on Ru, Rh and Ir, derived from measurements, the mean absolute error was 0.33 eV (29% of the mean size) in rev-vdW-DF2, 0.49 (43%) in r²SCAN+rVV10, 0.33 (29%) in optB88-vdW and 0.29 (25%) in RPBE. In rev-vdW-DF2, all of them were too strong. RPBE's error is mostly that of NH₃ and two alkanes, which it binds too weakly or not at all. In rev-vdW-DF2, 7 differences between them of over 0.2 eV (0.61 on average) were 25% off, and 100% had the right sign. So rev-vdW-DF2 missed our pass mark (0.2 eV and 25%, with differences under 50% off and 85% right in sign). Trends between faces are barely tested. No measured case had a halogen, a precursor or a large ligand, or was on Mo or a compound.", "In all 26 whole reactions that were checked against tabulated enthalpies (of metal halides, carbonyls and RuO₄), all four methods put the way from the gaseous precursor to the film too far uphill, by a mean 1.6 to 1.9 eV a molecule (47% to 57% of the mean size). Their spread doesn't show this error, and how it's shared among the steps is unknown.", "A random 75 early fragments were searched again, about three times as hard and from another seed. In rev-vdW-DF2 that found a state over 0.1 eV lower (3% of a mean formation energy) in 6 of them, by at most 0.8 eV. The larger ones among them had had about 50 to 65 starts on PET-MAD, where later ones have 112."], "formation_energy_eV": {"reaction": "Hf(solid) + 2 HF(g) + NH3(g) → Hf(NH)F2* + 2 H2(g)", "rev-vdW-DF2": -5.73, "r²SCAN+rVV10": -6.3, "optB88-vdW": -6.16, "RPBE": -4.9, "range": "1.40 eV, 24% of their mean size (0.57 eV without RPBE)", "signs": "agree"}, "in_rev-vdW-DF2": {"bonded": "Hf to 4 Hf and 1 N; F to 1 Hf; N to 1 Hf", "bonds_to_the_slab_Å": {"Hf1–N(s)": [2.28], "Hf1–Hf(s)": [3.17, 3.29, 3.3, 3.34], "F3–Hf(s)": [2.17], "N4–Hf(s)": [2.1]}, "own_bonds_Å": {"Hf1–F2": 1.93, "Hf1–F3": 2.09, "Hf1–N4": 1.99, "N4–H5": 1.02}, "bader_charge_e": -0.66, "bader_charges_e": {"Hf1": 1.94, "F2": -0.73, "F3": -0.77, "N4": -1.45, "H5": 0.36}, "work_function_eV": {"clean": 2.87, "with_it": 3.84}, "d_band_centre_of_the_bonded_atoms_when_clean_eV": 1.44, "largest_move_of_a_slab_atom_Å": 0.24, "wavenumbers_cm-1": "57 65 91 100 133 142 202 320 402 413 493 593 611 651 3431", "poses_and_their_eV_above_it_on_the_structures_mesh": [["Hf to 4 Hf and 1 N; F to 1 Hf; N to 1 Hf", 0.0], ["Hf to 4 Hf and 1 N; F to 1 Hf (×2); N to 1 Hf", 0.09], ["Hf to 4 Hf and 1 N; F to 1 Hf; N to 1 Hf", 0.11], ["Hf to 4 Hf and 1 N; F to 1 Hf; N to 2 Hf", 0.19]], "structure_Å": "Hf1 0.00 0.00 2.30; F2 0.17 -0.80 4.04; F3 -1.92 0.79 2.11; N4 0.98 1.73 2.17; H5 1.34 2.26 2.97; Hf(s) 2.04 -1.11 -0.04; Hf(s) -1.01 -2.12 -0.07; Hf(s) 1.05 2.02 0.09; Hf(s) -2.09 0.98 -0.05; N(s) -0.03 0.01 0.02"}, "run_times": ["a search for a fragment's poses with the learned potential PET-MAD (85 atoms): 394 s on 16 vCPUs (AMD EPYC).", "relaxations with a learned potential, and not DFT (85 atoms): 20 s on one shared H100.", "rev-vdW-DF2 relaxation of a slab, 6 runs (80 to 85 atoms): 41 to 645 s each on 16 vCPUs (AMD EPYC, Intel Xeon).", "rev-vdW-DF2 single point on a slab, with a search for lower electronic states, 4 runs (80 to 85 atoms): 50 to 1,213 s each on 16 vCPUs (AMD EPYC, Intel Xeon).", "r²SCAN+rVV10 single point on a slab, with a search for lower electronic states, 2 runs (80 to 85 atoms): 185 to 393 s each on 16 vCPUs (AMD EPYC).", "optB88-vdW single point on a slab, with a search for lower electronic states, 2 runs (80 to 85 atoms): 68 to 95 s each on 16 vCPUs (AMD EPYC).", "RPBE single point on a slab, with a search for lower electronic states, 2 runs (80 to 85 atoms): 60 to 114 s each on 16 vCPUs (AMD EPYC, Intel Xeon).", "rev-vdW-DF2 force constants of an adsorbate by finite differences in the DFT code (85 atoms): 1,006 s on 16 vCPUs (Intel Xeon)."]}